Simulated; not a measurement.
{"formula": "RbAg2TeBr8", "space_group": "P-1", "property": "band gap", "method": {"name": "HSE06, without phonons or spin–orbit coupling, but for the values that name the coupling", "program": "dft", "known_error": "We have no test on such magnets, and in our tests on 44 magnetic insulators of 3d metals HSE06 missed the measured gap by 0.7 eV on average."}, "notes": ["Whether the gap is direct is judged in the zone of the magnetic cell, which is twice as large as the crystal's primitive cell and folds its bands.", "That is with the moments along c, and is only an estimate, since a magnet's band edges may be other states in the two methods.", "The remaining notes are on the crystal's structure and ground state.", "r²SCAN+rVV10 can choose the wrong magnetic order, or give one to a crystal that really has none."], "caution": "The crystal's structure or ground state is in some doubt; see the notes after the results.", "values": {"band_gap_eV": 0.33, "gap_type": "indirect", "least_direct_gap_eV": 0.52, "band_gap_with_spin_orbit_eV": 0.32, "sizes_of_the_largest_moments_within_atomic_spheres_μB": {"Br": 0.25, "Ag": 0.12}}, "structure": {"cell": {"a": 6.749, "b": 6.577, "c": 8.904, "alpha": 76.37, "beta": 80.72, "gamma": 81.47}, "sites": [["Rb", "1a", 0, 0, 0], ["Ag", "2i", 0.4705, 0.5326, 0.2134], ["Te", "1g", 0, 0.5, 0.5], ["Br", "2i", 0.0826, 0.5465, 0.7813], ["Br", "2i", 0.1858, 0.8406, 0.345], ["Br", "2i", 0.3633, 0.2621, 0.4786], ["Br", "2i", 0.4911, 0.2145, 0.0621]], "relaxed_in": "r²SCAN+rVV10", "starting_structure": "a calculated one from the Alexandria database"}, "ground_state": {"method": "r²SCAN+rVV10", "program": "dft", "energy_above_hull_meV_per_atom": 57, "band_gap_eV": 0.1, "band_gap_with_spin_orbit_eV": 0.09, "magnetic_order": "antiferromagnetic"}, "notes_on_the_results": {"notes": ["The gap with spin–orbit coupling is HSE06's, less the 0.01 eV that the coupling takes from the gap in r²SCAN+rVV10 on this structure.", "The coupling changes the ground state's gap by at most a third, and on average narrows its direct gaps by under a third of the least one, so the bands are taken not to be inverted by it.", "The remaining notes are on the crystal's structure and ground state.", "The crystal's relaxation moved far from the starting structure."]}, "run_times": {"this_property": ["HSE06 single point with band energies, 2 runs (24 atoms, 12 k-points, spin-polarised): 89 s (bands at 9 k-points) and 2.1 min (bands at 14 k-points) on 32 vCPUs (Intel Xeon).", "PBEsol+U single point (24 atoms, 9 k-points, spin-polarised): 30 s on 4 vCPUs (Intel Xeon).", "HSE06 single point (24 atoms, 12 k-points, spin-polarised): 42 s on 32 vCPUs (Intel Xeon).", "Together these used 2.3 vCPU-hours."]}}